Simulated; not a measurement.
{"formula": "NaTcF6", "space_group": "P312", "property": "magnetic ground state among collinear orders", "method": {"name": "r²SCAN", "program": "dft", "known_error": "On insulators without a U in our tests, it told rightly whether a magnet has a net moment or is an antiferromagnet in 124 of 135, missed measured ordered moments by 0.4 μB on average, and gave an order to 9 of 22 that really have none. Its competing phases and elements may have used any of our builds. Put on one zero, their energies agreed within 0.13 meV per atom in nine of ten, but about one magnetic run in fifty ended in another state."}, "notes": ["The moments are spins alone, and a site's is that within a sphere whose radius is about 0.4 of its atom's shortest bond. That holds only a third to three quarters of a 4d or 5d ion's spin."], "caution": "Some of these results are doubtful; see the notes after them.", "values": {"magnetic_order": "antiferromagnetic", "kind_of_order_is_decided_in_this_method": false, "net_moment_μB_per_formula_unit": 0.0, "site_moments_μB": {"Tc": [1.1, -1.1], "F": [0.05, -0.05]}, "list_of_orders": [{"order": "the ground state's order (spins opposed in all of the Tc–Tc pairs at 5.02 Å and none at 5.15 Å)", "energy_meV_per_magnetic_atom": -0.4}, {"order": "spins opposed in all of the Tc–Tc pairs at 5.02 Å and 2/3 at 5.15 Å", "energy_meV_per_magnetic_atom": -0.3}, {"order": "spins opposed in half of the Tc–Tc pairs at 5.02 Å and 2/3 at 5.15 Å", "energy_meV_per_magnetic_atom": -0.2}, {"order": "parallel spins", "energy_meV_per_magnetic_atom": 0}]}, "structure": {"cell": {"a": 5.146, "c": 5.021}, "sites": [["Na", "1a", 0, 0, 0], ["Tc", "1d", "1/3", "2/3", 0.5], ["F", "6l", 0.0413, 0.3721, 0.2779]], "relaxed_in": "r²SCAN", "starting_structure": "a calculated one from the Alexandria database"}, "ground_state": {"method": "r²SCAN", "program": "dft", "energy_above_hull_meV_per_atom": 0}, "notes_on_the_results": {"notes": ["By their coarse meshes of k-points, the list's energies can be several meV off.", "The lowest orders that were compared lie within 1 meV per magnetic atom of each other, so in this method the crystal would order only below about 10 K, if at all, unless other pairs of spins couple more strongly.", "The magnetic order is undecided, since the lowest states are too close to rank with confidence. One of them has a net moment of 2.0 μB per formula unit, and the values are for another. Spins are opposed in all of the Tc–Tc pairs at 5.02 Å and in none at 5.15 Å. The spins form alternating (001) layers, 5.0 Å apart.", "This is the lowest state found from six collinear starts. The list's distances and energies, per Tc, are from rougher runs with fewer k-points, on the structure relaxed from parallel spins. With the full k-points, and relaxed only where that promised a gain, this state lies 0.4 meV per Tc below parallel spins. Relaxing this order promised next to no gain, so its structure is the one to which the parallel start relaxed. The gap depends on the order: in r²SCAN and on the same k-points, another state, with a net moment of 2.0 μB per formula unit, has a gap that is 0.12 eV narrower. The list leaves out further states, from 0.0 up.", "Without a U, the gap in r²SCAN of a compound with moments on an open d shell can be several times too narrow."]}}